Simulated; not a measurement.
{"formula": "La6CP2", "space_group": "P2_1/c", "property": "relaxed structure and formation energy", "method": {"name": "r²SCAN+rVV10", "program": "dft", "known_error": "On compounds with a large volume per atom in our tests, it missed measured formation enthalpies by 0.06 eV per atom and volumes by 1.7% on average. Its competing phases and elements may have used any of our builds. Put on one zero, their energies agreed within 0.13 meV per atom in nine of ten, but about one magnetic run in fifty ended in another state."}, "notes": ["A learned potential took the relaxation's first steps, and DFT finished it. No distortion of lower symmetry was looked for, except any that an order of spins or orbitals brings, so the crystal may be unstable against one.", "The states at the Fermi level are averaged over about 0.1 eV.", "A label such as La1 counts that element's sites, in the structure's order.", "Our list of phases has no other structure of this formula, so none was compared."], "values": {"formation_energy_eV_per_atom": -0.848, "energy_above_hull_meV_per_atom": 38, "cohesive_energy_eV_per_atom": 5.31, "band_gap_eV": 0.0, "states_at_fermi_level_per_eV_per_atom": 0.56, "unenhanced_sommerfeld_coefficient_mJ_per_K2_per_mol_of_atoms": 1.32, "density_g_per_cm3": 5.99, "volume_Å3_per_atom": 27.93, "magnetic_order": "antiferromagnetic", "kind_of_order_is_decided_in_this_method": true, "net_moment_μB_per_formula_unit": 0.0, "dimensions_of_bonding": 3, "is_polar": false, "nearest_neighbours_Å": {"La–C": 2.59, "La–P": 3.05}, "neighbours": {"La1": "1 C at 2.59 Å, 3 P (1 at 3.05, 1 at 3.09 and 1 at 3.92 Å) and 9 La at 3.59 to 4.05 Å", "La2": "1 C at 2.60 Å, 3 P (1 at 3.08, 1 at 3.17 and 1 at 3.37 Å) and 10 La at 3.49 to 4.05 Å", "La3": "1 C at 2.63 Å, 3 P (1 at 3.06, 1 at 3.07 and 1 at 3.30 Å) and 9 La at 3.49 to 3.99 Å", "C": "6 La (2 at 2.59, 2 at 2.60 and 2 at 2.63 Å) [CLa₆ octahedron, angles 84 to 96°]", "P": "9 La (8 at 3.05 to 3.37 and 1 at 3.92 Å)"}, "lowest_mixture_of_other_formulas": [{"formula": "La6P5", "space_group": "C2/m", "share_of_atoms": 0.489, "formation_energy_eV_per_atom": -1.663, "structure_is_from": "Alexandria"}, {"formula": "La2C", "space_group": "R-3m", "share_of_atoms": 0.333, "formation_energy_eV_per_atom": -0.22, "structure_is_by_analogy": true}, {"formula": "La", "share_of_atoms": 0.178}], "energy_above_that_mixture_meV_per_atom": 38}, "structure": {"cell": {"a": 6.602, "b": 7.802, "c": 11.626, "beta": 122.9}, "sites": [["La", "4e", 0.1139, 0.0294, 0.2503], ["La", "4e", 0.1956, 0.6976, 0.053], ["La", "4e", 0.3839, 0.1686, 0.0501], ["C", "2a", 0, 0, 0], ["P", "4e", 0.3199, 0.1213, 0.7502]], "relaxed_in": "r²SCAN+rVV10", "before_relaxation": {"source": "a calculated one from the Alexandria database", "space_group": "P2_1/c", "cell": {"a": 6.561, "b": 7.891, "c": 11.504, "beta": 123.09}, "sites": [["La", "4e", 0.1152, 0.0369, 0.2502], ["La", "4e", 0.1975, 0.705, 0.0542], ["La", "4e", 0.3851, 0.1704, 0.0496], ["C", "2a", 0, 0, 0], ["P", "4e", 0.3134, 0.1164, 0.749]]}}, "notes_on_the_results": {"notes": ["The hull is built from a list of measured and predicted phases of these elements, in the same method. Most of those were relaxed by a learned potential and then loosely by DFT, which in a few left the potential's cell as it was. Unlike the crystal, the competing phases and elements weren't searched for opposed orders of spins that no one atom holds, which could lower some of them.", "Through its 1 C and 3 P, La1 shares a face with 1 La, edges with 4 La, and corners with 18 La (La–P/C–La 69 to 180°). Through its 1 C and 3 P, La2 shares edges with 7 La, and corners with 15 La (La–P/C–La 70 to 180°). Through its 1 C and 3 P, La3 shares a face with 1 La, edges with 5 La, and corners with 16 La (La–P/C–La 69 to 180°).", "The formation energy is relative to double hcp La, graphite and black P (measured enthalpies usually start from red P or else from white P, which lies higher).", "Each spin is spread over several atoms or lies between them. The spin density's absolute value adds up to 2.66 μB per formula unit, and the moments within atomic spheres, without their signs, to 0.09. The state that counts as parallel spins has a net moment of 2.17 μB per formula unit, though part of that state's own spin density is opposed, so that its absolute value adds up to 2.83. DFT often gives a metal weak moments that the real one lacks, so this one's may not be real."]}, "run_times": {"relaxation_and_ground_state": ["The learned potential PET-MAD, first guess at the structure, which DFT may not use (18 atoms): 10 s on 4 vCPUs (Intel Xeon).", "r²SCAN+rVV10 single point, 13 runs (18 atoms): from 10 s (72 k-points, light settings) to 1.7 min (180 k-points, spin-polarised) on 16 vCPUs, summing to 9.4 min.", "r²SCAN+rVV10 relaxation, 3 runs (18 atoms, 72 k-points): from 34 s (8 steps) to 1.8 min (spin-polarised, 6 steps) on 16 vCPUs, summing to 3.0 min.", "r²SCAN+rVV10 single point, 24 runs (spin-polarised): from 59 s (18 atoms, 36 k-points, light settings) to 8.6 min (18 atoms, 180 k-points) on 4 vCPUs (Intel Xeon), summing to 77 min.", "r²SCAN+rVV10 single point, 5 runs (spin-polarised): from 1.8 min (36 atoms, 96 k-points) to 9.4 min (18 atoms, 180 k-points) on 16 vCPUs (Intel Xeon), summing to 28 min.", "r²SCAN+rVV10 single point, with its SCF unconverged (36 atoms, 96 k-points, spin-polarised): 53 min on 16 vCPUs (Intel Xeon).", "r²SCAN+rVV10 single point (36 atoms, 96 k-points, spin-polarised): 84 min on 32 vCPUs (Intel Xeon).", "r²SCAN+rVV10 relaxation (18 atoms, 72 k-points, spin-polarised, 7 steps): 3.7 min on 16 vCPUs (Intel Xeon).", "r²SCAN+rVV10 single point with band energies (18 atoms, 180 k-points, bands at 162 k-points, spin-polarised): 11 min on 16 vCPUs (Intel Xeon).", "Together these used 79 vCPU-hours."]}}